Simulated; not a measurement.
{"material": "amorphous SiO₂/largely crystalline HfO₂ with an oxide layer of 75% Ce and 25% V", "family": "dipole layers between amorphous silica and largely crystalline hafnia", "design": {"dopant": "V", "codopant": "Ce", "share": 75}, "added_cations_1e14_per_cm2": {"Ce": 5.44, "V": 1.81}, "method": "Learned potentials made this structure. NEP89 quenched the two films, and PET-MAD relaxed them, and then, with every mass set to 25 u, melted the middle of the stack at 5000 K, held it at 3200 K for 4.5 ps, cooled it to 1400 K in 9 ps and then to 100 K, and relaxed it. r²SCAN at 500 eV (PAW, Γ point, dipole correction) then relaxed it for up to 12 steps, towards 0.12 eV/Å. Atoms tagged 0 stayed where the potentials put them, and those tagged 2 moved as one body. The undoped stacks' and crystalline oxides' values were calculated beforehand in the DFT code, with the same PAW files. A threshold shift is the vacuum step of a blank, which is the same stack with a layer of HfO₂, less this stack's.", "check_against_measurements": "This method missed its check: for six elements, differences between mean shifts were 0.32 V off, where 0.25 was allowed and predicting no change gives 0.44. That supports a large change's direction, and not its size. The other quantities are unchecked. No measured shift was compared for Ce. No measured shift was compared for V.", "limits": "There is no silicon channel, gate metal or fixed charge, and the layer was put at the interface by hand. The potentials have no explicit long-range electrostatics. PET-MAD's energies favour large dipoles more than r²SCAN's do, so it probably exaggerates differences between layers. The slab's free faces can set its gap. The melt's height is fixed by an assumed volume for each oxide, which the added thickness mostly repeats.", "note": "This is one small glass. Its step scatters from glass to glass by 0.6 to 1.2 V, depending on the layer, so only the mean of many is a prediction. A state's shares are as the DFT code divides it among the atoms, and another division would give other shares.", "zero_of_the_shifts": "The blank only adds HfO₂ to HfO₂, which should shift nothing, yet its vacuum step lies 0.26 ± 0.05 V from that of the stack with no layer, for an unknown cause. So the zero of these shifts is unsure by about that much, and those from the blank were mostly more negative than the measured ones.", "threshold_shift_of_all_cells_V": {"mean": -0.461, "standard_error": 0.061, "cells": 122, "mean_from_the_stack_with_no_layer": -0.198}, "r2SCAN": {"vacuum_step_hafnia_less_silica_eV": 0.124, "slab_gap_eV": 0.289, "highest_filled_state_shares": {"O": 0.96, "Si": 0.0, "Hf": 0.04, "Ce": 0.0, "V": 0.0}, "lowest_empty_state_shares": {"O": 0.04, "Si": 0.0, "Hf": 0.0, "Ce": 0.96, "V": 0.0}, "threshold_shift_V": -1.746, "largest_force_left_eV_per_angstrom": 0.074, "dopants": {"Ce": {"effective_coordination_number": 4.77, "oxygen_bond_angstrom": 2.237, "share_of_its_oxygens_on_Si": 0.37, "share_of_its_oxygens_on_Hf": 0.52}, "V": {"effective_coordination_number": 3.9, "oxygen_bond_angstrom": 1.709, "share_of_its_oxygens_on_Si": 0.12, "share_of_its_oxygens_on_Hf": 0.62}}, "Si_O_Si_bridges": 41, "oxygens_on_one_Si": 14, "O_O_bonds": 0}, "structure_from_the_learned_potentials": {"cell_angstrom": [10.5, 10.5, 30.0], "elements": "O Si O Si O O O Si Si Si Si O O O O O O O Si O O O O O O O O Si Si O O O Si Si Si Si O O O O O Si O Si Si O O Si O O O Si Si Si O O Si O O O O O O O O O O Si Si O O Si O O O O Hf O Hf O Hf O O O O O O O Hf O O O O Hf O Hf Hf Hf Hf Hf O O O O O O O O Hf Hf O O O O O O O O Hf Hf O O Hf O Hf O O Hf O Hf O Hf O O Hf O Hf O Hf Hf O Hf O O O Ce O Ce O O O Ce O O O O O O Ce O O V O O O V Ce Ce O", "tags": "1110001101110111100011001101110100101100111100011110000000010000010000011221121111111212211212212211222212111121112221121222222221121121221211221111111111111111111111111", "positions_angstrom": [[9.225, 7.125, 12.13], [6.51, 6.104, 18.706], [7.037, 2.391, 10.323], [8.991, 2.382, 6.582], [5.299, 9.043, 7.481], [9.316, 6.219, 5.496], [2.541, 0.038, 13.094], [10.128, 2.675, 12.688], [4.609, 7.704, 8.064], [1.688, 4.748, 11.553], [7.027, 2.119, 11.927], [0.364, 1.265, 12.305], [9.418, 9.768, 7.843], [0.334, 3.901, 11.935], [6.944, 5.638, 9.927], [2.708, 4.652, 12.81], [4.334, 5.159, 9.792], [3.86, 3.095, 8.369], [1.38, 1.75, 6.941], [6.755, 5.609, 5.488], [1.228, 6.316, 11.399], [4.932, 7.625, 9.649], [10.026, 8.776, 5.495], [5.055, 3.831, 6.229], [5.865, 3.03, 12.592], [8.758, 0.458, 10.157], [8.08, 2.36, 7.935], [5.51, 7.518, 13.147], [10.276, 6.84, 10.96], [10.316, 8.311, 10.161], [10.437, 7.407, 7.693], [6.966, 0.538, 12.293], [5.292, 5.45, 6.162], [2.692, 6.386, 6.513], [2.607, 0.823, 9.618], [8.342, 5.941, 9.121], [10.216, 3.043, 14.271], [9.673, 5.672, 9.969], [0.071, 2.704, 6.854], [8.96, 0.892, 5.877], [2.03, 4.23, 10.049], [1.831, 0.707, 11.836], [9.534, 9.26, 13.835], [3.595, 9.724, 13.992], [9.948, 10.167, 6.345], [8.339, 5.241, 7.681], [8.464, 3.611, 5.662], [7.732, 1.355, 9.259], [7.016, 8.074, 13.229], [7.685, 5.333, 19.549], [2.802, 1.755, 10.994], [4.161, 2.634, 6.847], [5.199, 0.071, 7.996], [8.218, 5.172, 6.062], [0.951, 0.298, 6.342], [2.693, 2.35, 6.175], [10.4, 7.28, 6.062], [2.547, 5.174, 7.606], [3.906, 0.121, 8.974], [4.43, 8.724, 13.041], [8.208, 7.57, 8.962], [5.4, 6.366, 7.529], [3.919, 6.022, 5.478], [6.625, 0.3, 8.703], [1.715, 1.569, 8.504], [1.712, 10.242, 10.504], [4.995, 1.237, 6.87], [9.597, 8.398, 8.693], [3.162, 4.442, 8.933], [3.12, 7.67, 7.407], [1.366, 6.71, 5.661], [5.46, 6.199, 10.278], [7.329, 6.379, 17.32], [1.832, 9.714, 24.517], [1.832, 6.216, 24.522], [7.195, 1.566, 15.022], [1.266, 3.079, 19.186], [1.83, 2.713, 24.518], [7.72, 8.67, 17.668], [10.003, 4.267, 18.799], [8.966, 4.007, 20.499], [0.239, 6.169, 20.861], [7.394, 10.38, 18.922], [5.246, 6.194, 20.927], [5.081, 3.04, 15.506], [4.237, 4.466, 22.508], [2.82, 0.709, 17.042], [9.486, 4.472, 22.507], [2.982, 7.964, 24.093], [1.31, 3.196, 17.018], [0.999, 9.472, 20.554], [9.49, 7.964, 22.508], [6.237, 7.682, 19.123], [2.979, 0.964, 24.09], [6.757, 0.966, 22.705], [2.989, 6.041, 17.813], [0.396, 9.714, 22.988], [5.647, 6.216, 22.992], [4.551, 8.054, 20.297], [4.219, 9.47, 16.864], [9.483, 0.97, 22.505], [1.512, 4.466, 22.703], [9.523, 9.718, 24.456], [9.521, 2.718, 24.458], [4.623, 0.218, 14.842], [9.524, 6.216, 24.464], [3.97, 7.609, 17.322], [5.363, 6.411, 11.895], [0.698, 7.627, 19.689], [9.357, 5.888, 17.755], [6.761, 4.467, 22.702], [3.054, 5.25, 15.965], [0.24, 2.978, 20.874], [2.802, 7.243, 19.708], [4.233, 0.965, 22.508], [7.084, 6.215, 24.521], [4.274, 9.717, 24.466], [6.142, 9.109, 16.587], [8.411, 3.304, 15.19], [8.228, 0.966, 24.09], [9.082, 10.095, 17.087], [4.274, 6.213, 24.461], [8.233, 7.965, 24.092], [1.516, 7.965, 22.702], [2.979, 4.463, 24.092], [7.08, 2.718, 24.519], [6.764, 7.964, 22.704], [5.643, 2.717, 22.992], [7.082, 9.714, 24.518], [1.935, 0.031, 19.138], [5.551, 9.695, 20.925], [5.644, 9.714, 22.993], [8.09, 2.341, 19.909], [8.383, 2.663, 17.049], [0.394, 2.716, 22.989], [3.941, 9.746, 18.972], [8.231, 4.466, 24.091], [1.508, 0.965, 22.701], [8.836, 1.262, 18.305], [0.396, 6.217, 22.992], [2.762, 1.807, 19.665], [4.362, 4.48, 20.412], [4.238, 7.971, 22.511], [4.27, 2.715, 24.46], [0.958, 6.358, 17.773], [8.587, 9.652, 12.086], [5.126, 6.52, 14.361], [1.28, 4.791, 15.022], [0.538, 0.786, 15.571], [2.472, 2.529, 14.78], [0.328, 1.26, 18.676], [0.304, 9.155, 15.921], [2.84, 9.045, 15.25], [5.103, 5.252, 18.577], [9.501, 4.955, 15.934], [8.516, 2.599, 12.541], [9.313, 7.645, 18.827], [9.101, 7.682, 16.225], [4.908, 4.502, 13.79], [5.439, 2.881, 20.747], [0.389, 6.59, 14.407], [5.644, 1.481, 15.664], [7.353, 4.765, 14.349], [5.506, 1.113, 17.328], [2.701, 4.536, 19.318], [1.82, 1.783, 16.105], [8.695, 6.728, 14.292], [5.646, 0.926, 19.722], [1.25, 9.087, 17.86]]}, "structure_after_r2SCAN": {"cell_angstrom": [10.5, 10.5, 30.0], "elements": "O Si O Si O O O Si Si Si Si O O O O O O O Si O O O O O O O O Si Si O O O Si Si Si Si O O O O O Si O Si Si O O Si O O O Si Si Si O O Si O O O O O O O O O O Si Si O O Si O O O O Hf O Hf O Hf O O O O O O O Hf O O O O Hf O Hf Hf Hf Hf Hf O O O O O O O O Hf Hf O O O O O O O O Hf Hf O O Hf O Hf O O Hf O Hf O Hf O O Hf O Hf O Hf Hf O Hf O O O Ce O Ce O O O Ce O O O O O O Ce O O V O O O V Ce Ce O", "tags": "1110001101110111100011001101110100101100111100011110000000010000010000011221121111111212211212212211222212111121112221121222222221121121221211221111111111111111111111111", "positions_angstrom": [[9.251, 7.109, 12.127], [6.599, 6.189, 18.476], [6.945, 2.457, 10.242], [8.991, 2.382, 6.582], [5.299, 9.043, 7.481], [9.316, 6.219, 5.496], [2.464, 0.079, 13.077], [10.138, 2.816, 12.646], [4.609, 7.704, 8.064], [1.793, 4.884, 11.54], [7.05, 2.324, 11.859], [0.363, 1.422, 12.212], [9.418, 9.768, 7.843], [0.482, 4.087, 12.126], [6.947, 5.635, 9.926], [2.878, 4.865, 12.729], [4.334, 5.167, 9.783], [3.86, 3.095, 8.369], [1.38, 1.75, 6.941], [6.755, 5.609, 5.488], [1.291, 6.425, 11.309], [4.944, 7.631, 9.642], [10.026, 8.776, 5.495], [5.055, 3.831, 6.229], [5.912, 3.238, 12.554], [8.757, 0.554, 10.132], [8.08, 2.36, 7.935], [5.551, 7.686, 13.0], [10.29, 6.867, 10.947], [10.313, 8.337, 10.151], [10.437, 7.407, 7.693], [7.056, 0.758, 12.296], [5.292, 5.45, 6.162], [2.692, 6.386, 6.513], [2.614, 0.831, 9.613], [8.342, 5.941, 9.121], [10.133, 3.042, 14.25], [9.684, 5.685, 9.966], [0.071, 2.704, 6.854], [8.96, 0.892, 5.877], [2.031, 4.249, 10.06], [1.813, 0.786, 11.808], [9.586, 9.34, 13.756], [3.631, 9.807, 13.869], [9.948, 10.167, 6.345], [8.339, 5.241, 7.681], [8.464, 3.611, 5.662], [7.693, 1.401, 9.243], [7.042, 8.276, 12.958], [7.816, 5.433, 19.281], [2.843, 1.773, 10.971], [4.161, 2.634, 6.847], [5.199, 0.071, 7.996], [8.218, 5.172, 6.062], [0.951, 0.298, 6.342], [2.693, 2.35, 6.175], [10.4, 7.28, 6.062], [2.547, 5.174, 7.606], [3.906, 0.121, 8.974], [4.428, 8.847, 12.839], [8.208, 7.57, 8.962], [5.4, 6.366, 7.529], [3.919, 6.022, 5.478], [6.625, 0.3, 8.703], [1.715, 1.569, 8.504], [1.674, 10.291, 10.5], [4.995, 1.237, 6.87], [9.597, 8.398, 8.693], [3.162, 4.442, 8.933], [3.12, 7.67, 7.407], [1.366, 6.71, 5.661], [5.465, 6.2, 10.261], [7.41, 6.484, 17.086], [1.912, 9.782, 24.283], [1.913, 6.284, 24.287], [7.262, 1.652, 14.897], [1.353, 3.19, 18.964], [1.911, 2.782, 24.283], [7.798, 8.79, 17.528], [10.107, 4.343, 18.572], [9.087, 4.13, 20.301], [0.275, 6.206, 20.595], [7.475, 10.481, 18.779], [5.322, 6.254, 20.682], [5.171, 3.158, 15.45], [4.317, 4.535, 22.274], [2.913, 0.821, 16.824], [9.567, 4.54, 22.272], [3.063, 8.033, 23.859], [1.386, 3.288, 16.79], [1.082, 9.592, 20.382], [9.571, 8.032, 22.274], [6.35, 7.759, 18.931], [3.06, 1.033, 23.856], [6.838, 1.035, 22.47], [3.054, 6.141, 17.604], [0.477, 9.782, 22.754], [5.728, 6.284, 22.758], [4.619, 8.105, 20.07], [4.333, 9.553, 16.723], [9.564, 1.039, 22.271], [1.592, 4.535, 22.469], [9.604, 9.786, 24.222], [9.602, 2.787, 24.223], [4.676, 0.336, 14.638], [9.605, 6.284, 24.229], [4.111, 7.706, 17.262], [5.379, 6.467, 11.869], [0.777, 7.748, 19.545], [9.441, 5.992, 17.612], [6.842, 4.536, 22.468], [3.146, 5.37, 15.726], [0.336, 3.066, 20.641], [2.838, 7.31, 19.522], [4.314, 1.034, 22.273], [7.164, 6.284, 24.286], [4.354, 9.785, 24.231], [6.251, 9.199, 16.387], [8.384, 3.42, 15.17], [8.309, 1.035, 23.855], [9.181, 10.212, 16.944], [4.354, 6.282, 24.227], [8.314, 8.033, 23.857], [1.597, 8.034, 22.467], [3.06, 4.532, 23.857], [7.161, 2.786, 24.284], [6.844, 8.033, 22.469], [5.724, 2.785, 22.757], [7.163, 9.783, 24.284], [2.026, 0.147, 18.971], [5.648, 9.73, 20.692], [5.725, 9.783, 22.758], [8.186, 2.448, 19.774], [8.385, 2.76, 16.989], [0.474, 2.785, 22.754], [4.016, 9.862, 18.804], [8.312, 4.535, 23.857], [1.588, 1.034, 22.467], [8.92, 1.354, 18.214], [0.476, 6.285, 22.758], [2.866, 1.928, 19.462], [4.431, 4.549, 20.187], [4.319, 8.04, 22.276], [4.351, 2.784, 24.226], [1.038, 6.434, 17.494], [8.579, 9.789, 12.044], [5.318, 6.784, 14.315], [1.276, 4.902, 14.878], [0.649, 0.856, 15.373], [2.518, 2.661, 14.542], [0.429, 1.359, 18.467], [0.371, 9.244, 15.785], [2.975, 9.063, 15.137], [5.206, 5.32, 18.346], [9.512, 5.062, 15.783], [8.571, 2.881, 12.28], [9.416, 7.773, 18.629], [9.15, 7.815, 16.056], [4.96, 4.719, 13.836], [5.532, 2.964, 20.51], [0.406, 6.665, 14.31], [5.694, 1.571, 15.507], [7.333, 4.899, 14.296], [5.564, 1.135, 17.148], [2.789, 4.64, 19.061], [1.91, 1.883, 15.881], [8.621, 6.821, 14.237], [5.706, 0.996, 19.596], [1.362, 9.168, 17.716]]}, "run_times": ["melt and quench of 2 cells with the learned potential PET-MAD, 64 runs (169 atoms): 2,076 to 7,426 s each on 4 vCPUs (AMD EPYC, Intel Xeon).", "r²SCAN relaxation, 126 runs (169 atoms): 527 to 4,284 s each on 16 vCPUs (AMD EPYC, Intel Xeon).", "HSE06 single point, 4 runs (169 atoms): 1,064 to 1,341 s each on 16 vCPUs (AMD EPYC, Intel Xeon).", "r²SCAN relaxation, with no result as it passed its time limit: 21,604 s on 16 vCPUs (Intel Xeon)."]}